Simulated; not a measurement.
{"formula": "SmCd", "space_group": "Pm-3m", "property": "phonon-limited electrical resistivity", "method": {"name": "An attempt at harmonic phonons and their coupling to each spin's electrons by linear response in PBEsol, without spin–orbit coupling", "program": "our DFT code", "known_error": "It leaves out magnons and disorder of the spins, and in our tests it gave 0.24 to 0.79 times the measured resistivities of seven magnets that are ordered at 300 K, and Fe's current a polarisation of 21%, against 77% measured in a film (arXiv:2412.20531), but no crystal in those tests has 4f moments."}, "notes": ["It's in PBEsol since we don't run r²SCAN's linear response on magnets.", "The remaining notes are on the crystal's structure and ground state.", "Sm is calculated as trivalent, with its 4f electrons held in the core, so their moment and levels are left out. Its PAW file is pslibrary's, regenerated with an added f projector that was set by agreement with VASP."], "caution": "The crystal's structure or ground state is in some doubt; see the notes after the results.", "structure": {"cell": {"a": 3.792}, "sites": [["Sm", "1a", 0, 0, 0], ["Cd", "1b", 0.5, 0.5, 0.5]], "relaxed_in": "r²SCAN", "starting_structure": "a measured one from the Crystallography Open Database"}, "values": {"resistivity_300K_microohm_cm": null}, "measured": ["The measured Curie temperature is 194 K, by magnetisation measurements, on a polycrystal (Stewart et al., Australian Journal of Physics, 1974). The calculation holds the 4f electrons of Sm in the core, and so leaves out their moments."], "ground_state": {"method": "r²SCAN", "program": "our DFT code", "energy_above_hull_meV_per_atom": 0, "magnetic_order_without_4f_moments": "ferromagnetic"}, "notes_on_the_results": {"notes": ["No value is given. Its moments change by 100% with the smearing and k-points of the linear response, so they are too fragile for it. For the linear response, the crystal was first relaxed again in PBEsol, where its volume is 4.0% smaller. The moments within its atoms' spheres are 29% below the ground state's, and its net moment is 0.34 μB per formula unit, against the ground state's 0.49.", "The remaining notes are on the crystal's structure and ground state.", "DFT often gives a metal weak moments, outside its 4f shells, that the real one lacks, so this one's may not be real. In the real crystal, ordered 4f spins can induce such weak moments, and set their order."]}, "run_times": {"this_property": ["Our DFT code, PBEsol single point (2 atoms, 256 k-points, spin-polarised): 2 s on 4 vCPUs (AMD EPYC).", "Our DFT code, PBEsol relaxation, 2 runs (2 atoms, spin-polarised): 16 s (13×13×13 k-mesh, 5 steps) and 17 s (4,394 k-points, 3 steps) on 4 vCPUs (AMD EPYC).", "Our DFT code, PBEsol DFPT electron–phonon coupling with its ground state and Boltzmann resistivity, stopped early after an imaginary phonon (2 atoms, 1,458 k-points, 54-point q-mesh, spin-polarised): 6.3 min on 16 vCPUs (AMD EPYC).", "Together these used 1.7 vCPU-hours."]}}